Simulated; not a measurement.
{"formula": "LaOsGe3", "space_group": "I4mm", "property": "relaxed structure and formation energy", "method": {"name": "r²SCAN", "program": "dft", "known_error": "On alloys and other crystals with few anions or none in our tests, it missed measured formation enthalpies by 0.05 eV per atom and volumes by 1.5% on average. Its competing phases and elements may have used one too. Put on one zero, their energies agreed within 0.13 meV per atom in nine of ten, but about one magnetic run in fifty ended in another state."}, "notes": ["A learned potential took the relaxation's first steps, and DFT finished it. No distortion of lower symmetry was looked for, except any that an order of spins or orbitals brings, so the crystal may be unstable against one.", "The values with spin–orbit coupling rest on a further run, with no atom moved. All the others leave it out.", "The hull is built from a list of measured and predicted phases of these elements, in the same method. Most of those were relaxed by a learned potential and then loosely by DFT, which in a few left the potential's cell as it was.", "In our tests the cohesive energies of 22 transition metals missed by 0.4 eV per atom on average, and a compound carries its elements' errors in proportion.", "The states at the Fermi level are averaged over about 0.1 eV.", "A label such as Ge1 counts that element's sites, in the structure's order.", "The formation energy is relative to double hcp La, hcp Os and diamond Ge.", "Our list of phases has no other structure of this formula, so none was compared."], "structure": {"cell": {"a": 4.452, "c": 10.18}, "sites": [["La", "2a", 0, 0, 0], ["Os", "2a", 0, 0, 0.3396], ["Ge", "2a", 0, 0, 0.5723], ["Ge", "4b", 0, 0.5, 0.2389]], "relaxed_in": "r²SCAN", "before_relaxation": {"source": "a calculated one from the Materials Project", "space_group": "I4mm", "cell": {"a": 4.449, "c": 10.181}, "sites": [["La", "2a", 0, 0, 0], ["Os", "2a", 0, 0, 0.3397], ["Ge", "2a", 0, 0, 0.5727], ["Ge", "4b", 0, 0.5, 0.2387]]}}, "values": {"formation_energy_eV_per_atom": -0.557, "energy_above_hull_meV_per_atom": 0, "cohesive_energy_eV_per_atom": 5.3, "band_gap_eV": 0.0, "states_at_fermi_level_per_eV_per_atom": 0.38, "unenhanced_sommerfeld_coefficient_mJ_per_K2_per_mol_of_atoms": 0.91, "density_g_per_cm3": 9.01, "volume_Å3_per_atom": 20.17, "magnetic_order": "none", "formation_energy_with_spin_orbit_eV_per_atom": -0.551, "band_gap_with_spin_orbit_eV": 0.0, "states_at_fermi_level_with_spin_orbit_per_eV_per_atom": 0.39, "dimensions_of_bonding": 3, "is_polar": true, "nearest_neighbours_Å": {"Os–Ge": 2.37, "La–Ge": 3.23}, "neighbours": {"La": "12 Ge (4 at 3.23, 4 at 3.30 and 4 at 3.47 Å) and 5 Os (1 at 3.46 and 4 at 3.55 Å)", "Os": "5 Ge (1 at 2.37 and 4 at 2.45 Å) and 5 La (1 at 3.46 and 4 at 3.55 Å)", "Ge1": "1 Os at 2.37 Å, 4 Ge at 2.80 Å and 4 La at 3.23 Å", "Ge2": "2 Os at 2.45 Å (131° apart), 2 Ge at 2.80 Å and 4 La (2 at 3.30 and 2 at 3.47 Å) [4 more Ge at 3.15 Å]"}, "lowest_mixture_of_other_formulas": [{"formula": "La2Os3Ge5", "space_group": "C2/c", "share_of_atoms": 0.667, "formation_energy_eV_per_atom": -0.516, "structure_is_from": "Alexandria"}, {"formula": "La6Ge11", "space_group": "P2_1/c", "share_of_atoms": 0.189, "formation_energy_eV_per_atom": -0.808, "structure_is_from": "the Materials Project"}, {"formula": "Ge", "share_of_atoms": 0.144}], "energy_above_that_mixture_meV_per_atom": -61}, "notes_on_the_results": {"notes": ["The relaxed crystal is itself among the listed phases, one from the Materials Project, and the Materials Project or the COD lists a sample in its space group.", "No lower state came from starting with parallel or opposed spins."]}, "run_times": {"relaxation_and_ground_state": ["The learned potential PET-MAD, first guess at the structure, which DFT may not use (5 atoms): 8 s on 4 vCPUs (AMD EPYC).", "r²SCAN single point, 11 runs: from 7 s (5 atoms, 400 k-points, light settings) to 29 s (10 atoms, 216 k-points, spin-polarised, light settings) on 4 vCPUs (AMD EPYC), summing to 2.3 min.", "r²SCAN single point (10 atoms, 256 k-points, spin-polarised, light settings): 16 s on 16 vCPUs (AMD EPYC).", "r²SCAN relaxation, 2 runs (5 atoms): 21 s (400 k-points, 5 steps) and 25 s (864 k-points, 4 steps) on 4 vCPUs (AMD EPYC).", "r²SCAN single point with band energies (5 atoms, 512 k-points, bands at 199 k-points): 19 s on 4 vCPUs (AMD EPYC).", "r²SCAN single point with density of states (5 atoms, 243 k-points, 1,944-point k-mesh for the density of states): 15 s on 4 vCPUs (AMD EPYC).", "r²SCAN+SOC single point with density of states (5 atoms, 243 k-points, 1,944-point k-mesh for the density of states): 17 s on 16 vCPUs (AMD EPYC).", "Together these used 24 vCPU-minutes."]}}